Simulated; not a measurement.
{"formula": "Ti13Sn3", "space_group": "Amm2", "property": "magnetic ground state among collinear orders", "method": {"name": "r²SCAN", "program": "dft", "known_error": "On metals with no moment on V to Ni or in an f shell in our tests, it told rightly whether a magnet has a net moment or is an antiferromagnet in 4 of 7, gave moments to 7 of 18 that have no magnetic order, and made weak magnets' moments several times too large. Its competing phases and elements may have used any of our builds. Put on one zero, their energies agreed within 0.13 meV per atom in nine of ten, but about one magnetic run in fifty ended in another state."}, "notes": ["The moments are spins alone, and a site's is that within a sphere whose radius is about 0.4 of its atom's shortest bond.", "A label such as Ti1 counts that element's sites, in the structure's order.", "The values with spin–orbit coupling rest on a further run, with no atom moved and the spins started along c. All the others leave it out.", "r²SCAN can give a metal moments that are too large, or that the real one lacks, and can choose the wrong order."], "caution": "Some of these results are doubtful; see the notes after them.", "values": {"magnetic_order": "antiferromagnetic", "kind_of_order_is_decided_in_this_method": true, "net_moment_μB_per_formula_unit": 0.0, "site_moments_μB": {"Ti1": [0.63, -0.63], "Ti2": [0.16, -0.16], "Ti3": [0.76, -0.76], "Ti4": [0.65, -0.65], "Ti5": [0.28, -0.28], "Ti6": [0.12, -0.12], "Ti7": [0.34, -0.34]}, "with_spin_orbit": {"sizes_of_spin_moments_μB": {"Ti": {"from": 0.12, "to": 0.77}}}, "without_it_on_the_same_k_points": {"sizes_of_spin_moments_μB": {"Ti": {"from": 0.13, "to": 0.76}}}, "list_of_orders": [{"order": "the ground state's order (spins opposed in all of the Ti2–Ti4 pairs at 2.80 Å, all of the Ti2–Ti5 pairs at 2.83 Å, none of the Ti1–Ti2 pairs at 2.85 Å, all of the Ti3–Ti7 pairs at 3.00 Å and all of the Ti3–Ti4 pairs at 4.01 Å)", "energy_meV_per_magnetic_atom": -5.6}, {"order": "spins opposed in all of the Ti2–Ti4 pairs at 2.80 Å, all of the Ti2–Ti5 pairs at 2.83 Å, none of the Ti1–Ti2 pairs at 2.85 Å, all of the Ti3–Ti7 pairs at 3.00 Å, all of the Ti4–Ti6 pairs at 3.03 Å and all of the Ti3–Ti4 pairs at 4.01 Å", "energy_meV_per_magnetic_atom": -5.6}, {"order": "spins opposed in none of the Ti2–Ti4 pairs at 2.80 Å, all of the Ti2–Ti5 pairs at 2.83 Å, none of the Ti1–Ti2 pairs at 2.85 Å, all of the Ti3–Ti7 pairs at 3.00 Å and none of the Ti3–Ti4 pairs at 4.01 Å", "energy_meV_per_magnetic_atom": 0}]}, "structure": {"cell": {"a": 9.466, "b": 5.722, "c": 10.554}, "sites": [["Ti", "2a", 0, 0, 0], ["Ti", "2a", 0, 0, 0.4847], ["Ti", "2b", 0.5, 0, 0.0016], ["Ti", "4c", 0.2426, 0, 0.6402], ["Ti", "4d", 0, 0.2439, 0.7572], ["Ti", "4e", 0.5, 0.2424, 0.7466], ["Ti", "8f", 0.2469, 0.2441, 0.894], ["Sn", "2b", 0.5, 0, 0.4887], ["Sn", "4c", 0.2482, 0, 0.1524]], "relaxed_in": "r²SCAN", "starting_structure": "a calculated one from the Alexandria database"}, "ground_state": {"method": "r²SCAN", "program": "dft", "energy_above_hull_meV_per_atom": 32}, "notes_on_the_results": {"notes": ["By their coarse meshes of k-points, the list's energies can be several meV off.", "Spins are opposed in all of the Ti1–Ti4 pairs at 3.96 Å and in all of the Ti3–Ti4 pairs at 4.03 Å. The spins form alternating (010) layers, 2.9 Å apart.", "This is the lowest state found from 70 collinear starts. The list's distances and energies, per magnetic atom, are from rougher runs with fewer k-points, on the structure relaxed from parallel spins. With the two compared states relaxed and with the full k-points, this state lies 7.9 meV per magnetic atom below the state that parallel spins led to. Some spins of a parallel start turned over by themselves, so there is no relaxed parallel state to compare with. One of the rougher runs did end with its spins parallel on Ti7 (0.3 μB on only 15% of the Ti), at +17.0 on the list's scale. The list leaves out further states, from +0.9 up. The atoms that count as magnetic here are 31% of the Ti."]}}